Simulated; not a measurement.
{"formula": "BaSnO3", "space_group": "C2/c", "property": "refractive index and optical absorption", "method": {"name": "r²SCAN by independent particles, moved to HSE06's gap, without excitons, local fields, phonons or spin–orbit coupling", "program": "dft", "known_error": "In our tests on 54 crystals with direct gaps over 1.2 eV, it missed the refractive index measured below the gap by 3% on average, while Abbe numbers were about a quarter too high, and absorption near the edge was often only half the measured."}, "notes": ["The remaining notes are on the crystal's structure and ground state.", "The gap in r²SCAN is typically 20 to 30% too narrow, by our tests."], "values": {"refractive_index_at_long_wavelengths": 1.88, "electronic_permittivity": 3.52, "refractive_index_at_589_nm": 1.91, "refractive_index_at_589_nm_by_polarisation": {"along a": 1.89, "along b": 1.92, "perpendicular to the ab plane": 1.93}, "birefringence_at_long_wavelengths": 0.042, "birefringence_at_589_nm": 0.045, "abbe_number": 36, "onset_of_direct_absorption_at_1_per_μm_eV": 4.41, "onset_above_band_gap_eV": 0.29, "onset_of_direct_absorption_at_10_per_μm_eV": 5.28, "direct_absorption_at_589_nm_per_μm": 0, "efficiency_of_an_ideal_solar_cell_0.5_μm_thick_by_direct_absorption_percent": 0.0}, "measured": ["Measured on BaSnO3 (cubic perovskite, Pm-3m): electronic permittivity 4.3 (single crystal, 300 K, spectroscopic ellipsometry).", "Measured on BaSnO3 (Pm-3m): electronic permittivity 3.3 (single crystal, 298 K, flux-grown).", "Measured on BaSnO3 (Pm-3m): refractive index 2.07 (single crystal, at 800 nm, melt-grown, ellipsometry).", "Measured on BaSnO3 (cubic perovskite, Pm-3m): refractive index 1.94 (single crystal, at 1000 nm).", "Measured on BaSnO3 (Pm-3m): refractive index 2.07.", "Measured on BaSnO3 (cubic perovskite, Pm-3m): refractive index 1.92 (single crystal, at 1800 nm).", "Measured on BaSnO3 (Pm-3m): refractive index 1.92 (single crystal, at 1800 nm, melt-grown)."], "structure": {"cell": {"a": 11.538, "b": 10.498, "c": 5.513, "beta": 92.67}, "sites": [["Ba", "8f", 0.2062, 0.1089, 0.2906], ["Sn", "4e", 0, 0.4247, 0.25], ["Sn", "4e", 0, 0.7503, 0.25], ["O", "8f", 0.0937, 0.2959, 0.4479], ["O", "8f", 0.0929, 0.4267, 0.928], ["O", "8f", 0.129, 0.1321, 0.8497]], "relaxed_in": "r²SCAN", "starting_structure": "a calculated one from the Alexandria database"}, "ground_state": {"method": "r²SCAN", "program": "dft", "energy_above_hull_meV_per_atom": 136, "magnetic_order": "none"}, "notes_on_the_results": {"notes": ["Every transition is moved up by 0.97 eV, which makes the least direct gap 4.20 eV, as in HSE06. The band gap in HSE06 is 4.13 eV, and without phonons nothing is absorbed between the two.", "The transition across r²SCAN's least direct gap, at Γ, is forbidden or nearly so: its Kane energy 2|p|²/m is under 0.01 eV. The first transition at that point whose mean Kane energy is 1 eV or more lies 0.96 eV higher.", "Some polarisation reaches 1 per μm at 4.31 eV, and at 4.50 eV all of them do, a spread of 0.19 eV. The first polarisation lies at 22° from c and the last at 3° from a, 63° apart.", "Up to 11 eV, the mean ε₂, smoothed by 0.1 eV, has peaks of 2.7 at 7.2 eV and 4.9 at 8.7 eV.", "The onsets share the error of HSE06's gap. In our tests on crystals other than halides to which it gave 4 to 6 eV, HSE06 missed 14 measured band gaps by 0.4 eV on average, nearly always too narrow, and 28 edges of absorption by as much, either way.", "The remaining notes are on the crystal's structure and ground state.", "The crystal lies 136 meV per atom above another structure of this formula, a measured one (COD 1538370) in space group Pm-3m."]}, "run_times": {"this_property": ["HSE06 single point with band energies (20 atoms, 16 k-points, bands at 1 k-point): 20 s on 16 vCPUs (AMD EPYC).", "r²SCAN single point with independent-particle optics (20 atoms, 54 k-points, 172 bands, k·p interpolation between the k-points): 89 s on 4 vCPUs (AMD EPYC).", "r²SCAN single point with independent-particle optics (20 atoms, 54 k-points, 1 k-point for the optics, 54 empty bands): 36 s on 4 vCPUs (AMD EPYC).", "Together these used 14 vCPU-minutes."]}}